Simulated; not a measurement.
{"formula": "TlAlBr4", "space_group": "P2/c", "property": "surface energy and band edges", "of": {"face": "(0 0 1)", "terminations": ["half a plane of Tl, with Br at 1.43 Å beneath it as cut", "half a plane of Tl, with Br at 1.43 Å beneath it as cut"]}, "method": {"name": "r²SCAN+rVV10 on a slab, with HSE06 for the band edges that are marked so", "program": "dft", "known_error": "In our tests on ten faces, ionisation energies were on average 0.4 eV off in HSE06 and 0.8 in r²SCAN, and up to 1.1 and 1.7 too low (MgO), and seven faces' affinities 0.3 and 0.4 eV off on average, and up to 0.9 and 1.2; the surface energy is untested."}, "notes": ["The cut leaves half of one plane on each side, and a face that ends in a whole plane can have very different values.", "The slab's two sides end in the same planes, but their atoms may lie differently, so its energy and stress are their means, and any pair of numbers has one for each.", "The slab is bare and stoichiometric. A learned potential (PET-OMat) chose its cut and starting positions, from which r²SCAN+rVV10 relaxed it, with its middle held. A reconstruction may have been missed.", "The remaining notes are on the crystal's structure and ground state.", "Without spin–orbit coupling, the gap in r²SCAN+rVV10 of a halide of Tl or Pb is typically about 10% too narrow.", "With spin–orbit coupling a gap in r²SCAN+rVV10 is usually too narrow, so it needn't be nearer the real one than the gap without."], "caution": "Some of these results are doubtful; see the notes after them.", "values": {"mean_surface_energy_J_per_m2": 0.18, "ionisation_energy_eV": [6.59, 6.65], "electron_affinity_eV": [2.18, 2.24], "ionisation_energy_hse06_eV": [6.89, 6.95], "electron_affinity_hse06_eV": [1.93, 1.98], "mean_tensile_surface_stress_averaged_over_directions_N_per_m": -0.2, "outer_atoms_move_out_from_slab_middle_A": [{"Tl": -0.99}, {"Tl": -1.1}]}, "structure": {"cell": {"a": 8.583, "b": 7.377, "c": 13.104, "beta": 106.31}, "sites": [["Tl", "2e", 0, 0.1061, 0.25], ["Tl", "2f", 0.5, 0.6372, 0.25], ["Al", "4g", 0.2885, 0.2162, 0.0468], ["Br", "4g", 0.1545, 0.4264, 0.123], ["Br", "4g", 0.2019, 0.2554, 0.864], ["Br", "4g", 0.2168, 0.0704, 0.5892], ["Br", "4g", 0.436, 0.2654, 0.3933]], "relaxed_in": "r²SCAN+rVV10", "starting_structure": "a calculated one from the Materials Project", "slab": {"atoms": 48, "thickness_A": 25.2, "surface_cell": {"a": 7.38, "b": 8.58, "gamma": 90.0}}}, "ground_state": {"method": "r²SCAN+rVV10", "program": "dft", "energy_above_hull_meV_per_atom": 0, "magnetic_order": "none"}, "notes_on_the_results": {"notes": ["Relaxing moves Tl atoms by up to 1.2 Å, so the values are of a face that has rearranged, and may no longer end as it was cut.", "The cut breaks 11.1 Tl–Br (3.30 to 3.48 Å) bonds per nm², besides 1.6 Tl–Br (3.87 Å) contacts, for the two new faces together.", "The values leave out spin–orbit coupling, which takes the crystal's gap from 4.41 to 4.04 eV, and can move both band edges.", "Another cut of this face, which the learned potential puts about as low or lower, wasn't calculated to the end or failed a check."]}, "run_times": {"this_property": ["The learned potential PET-OMat, first guess at the structure, which DFT may not use (24 atoms): 10 s on 4 vCPUs (AMD EPYC).", "The learned potential PET-OMat, screening and relaxations of candidate slabs, 3 runs (at most 128 atoms): from 63 s (1 face) to 16 min (15 faces) on 16 vCPUs (AMD EPYC), summing to 20 min.", "r²SCAN+rVV10 relaxation in a fixed cell, 6 runs (6 k-points, cell with vacuum): from 21 s (24 atoms, 6 steps) to 73 s (48 atoms, 7 steps) on 16 vCPUs (AMD EPYC), summing to 4.0 min.", "r²SCAN+rVV10 single point, 10 runs: from 7 s (24 atoms, 18 k-points) to 28 s (48 atoms, 6 k-points, cell with vacuum) on 16 vCPUs (AMD EPYC), summing to 3.0 min.", "r²SCAN+rVV10 single point (24 atoms, 4 k-points, cell with vacuum): 32 s on 4 vCPUs (AMD EPYC).", "r²SCAN+rVV10 single point with band energies, 2 runs (48 atoms, 9 k-points, bands at 20 k-points, cell with vacuum): 67 s to 2.8 min each on 16 vCPUs (AMD EPYC).", "r²SCAN+rVV10 single point with band energies, 2 runs (24 atoms, bands at 1 k-point): 13 s (12 k-points) and 14 s (8 k-points) on 4 vCPUs (AMD EPYC).", "HSE06 single point with band energies (24 atoms, 8 k-points, bands at 1 k-point): 20 s on 32 vCPUs (AMD EPYC).", "HSE06 single point (24 atoms, 4 k-points, cell with vacuum): 29 s on 16 vCPUs (AMD EPYC).", "Together these used 8.7 vCPU-hours.", "These runs were for 4 cuts of its faces together."]}}